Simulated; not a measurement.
{"property": "XPS core-level shifts at a defect", "host": "wurtzite AlN", "formula": "AlN", "space_group": "P6_3mc", "defect": "Tc on a site of Al", "symbol": "Tc_Al(0)", "charge": 0, "series": ["Core-level shifts of the host's atoms around a guest on a site of Al in wurtzite AlN"], "method": "Every value is calculated by DFT, and not measured, in the plane-wave PAW program VASP 6.6.1. The cell has 160 sites, on a lattice from r²SCAN in our DFT code, with one mean-value k-point, a cutoff of 410 eV and the PAW files Al_GW, N and Tc_pv. The start is the lowest state of this charge in an earlier search of many sites, shapes and spins, in r²SCAN and HSE06. Its relaxation is in the meta-GGA r²SCAN, as a closed shell. That state's bonds, charges and core levels are used to choose at most three atoms, within 5.5 Å of the defect. On that structure, r²SCAN, the screened hybrid HSE06 and the GGA PBEsol give each one's binding energy as the difference of two total energies (ΔSCF), without and with a whole core hole. Its electron leaves the cell, the valence electrons relax, and the atoms and the other core electrons are held. The hole has no spin, and there is no spin–orbit coupling. Such an energy holds a constant of the PAW file, so only its shift is given, from a reference in the same supercell. Our own code aligns each cell with the perfect one by its far atoms' core levels, and takes out the potential of a charged defect's images, as Kumagai and Oba's point charges (Phys. Rev. B 89, 195205) in the crystal's calculated static permittivity. Bader charges are from critic2, with the smooth valence density summed in the whole density's basins, so they can differ from all-electron ones. The warm-ups start from neutral atoms' density, which in a charged cell draws a harmless warning from VASP's mixer (BRMIX).", "definitions": "A positive shift is to a higher binding energy. It's that between two peaks of one sample, with one Fermi level, in the limit of few defects. A defect that moves the Fermi level also moves all the peaks together, which isn't counted. A charged defect's own potential is counted, with no screening by free carriers or by a nearby defect of the other sign. The initial-state part is from the Kohn–Sham core level in the ground state, and the screening part is the rest, which is negative where the electrons screen the hole better than at the reference. The final state is the one that an SCF with a closed shell reached, and there are no satellites, widths or intensities. Few atoms lie beside a dilute defect, so a shift doesn't show that its peak could be seen. A small v is a vacancy.", "lab_check": "This method missed its lab check, whose mark was a mean miss of 25%. On 36 shifts of a host's atom with one or two known bonds changed, r²SCAN's mean miss was 0.63 eV, or 56% of the measured shifts' mean size (59% in HSE06 and 52% in PBEsol). Of the 34 that were measured at 0.3 eV or more, it gave 33 the right sign and 1 almost no shift, but it gave the smaller shift of Si–H in silicon the wrong sign. All are lines of O, C, Si, Ge or As, so no metal's line was checked, and none was measured at a lone defect in a bulk crystal. They are of the same bond at a surface, at an interface or in a film, where its strain, screening and charge differ. Our shift was too large in 13 of the 14 where our defect was charged (mostly O–H), and too small in 15 of the 22 where it was neutral. On 6 shifts between two forms of a guest, mostly in heavily doped or implanted samples, r²SCAN's mean miss was 2.55 eV (89%), with every sign right. Most of that miss is from two shifts in SiO₂ between forms of opposite charge, which it made about 2.5 times too large.", "known_error": "In our tests in r²SCAN, a cell about twice as large moved 35 shifts at 16 charged defects by a mean 0.02 eV (1.5% of their mean size) and at most 0.08, and 12 shifts at 6 neutral ones by a mean 0.04 eV (6%) and at most 0.15, at a deep defect in silicon. A cutoff of 600 eV with harder PAW files for the light elements moved 20 shifts by a mean 0.01 eV (0.7%). Like atoms' core levels in the perfect cells differ by up to 0.04 eV, and mostly by under 0.01, so a shift of under 0.1 eV means little. Searching 47 defects again, with three times the random moves, found a state that was over 0.1 eV lower at 5 of their 154 stable charges (3%), all in oxides.", "notes": ["Tc's own line isn't given, as this defect is the reference for Tc's other forms in this crystal.", "In our tests on a few gas molecules, the frozen core of this PAW file for Al put two Al 2p shifts a mean 0.15 eV (12%) off all-electron ΔSCF's in PySCF."], "lines": [{"line": "N 1s", "atom": "N2", "which": "the N whose bonds the defect changes most, or one of several such, which is on or near a site of its own, 2.0 Å from the nearest part of the defect", "neighbours_in_r²SCAN": "3 Al at 1.87 to 1.88 Å and 1 Tc at 1.99 Å", "Bader_charge_in_r²SCAN_e": -2.08, "against": "the line of N in the perfect crystal", "shift_eV": {"r²SCAN": -0.05, "HSE06": -0.05, "PBEsol": 0.03}, "agreement_between_methods": "The three methods agree that it's within 0.1 eV of zero. They span 0.08 eV.", "parts_in_r²SCAN_eV": {"initial_state": 0.32, "screening": -0.37}, "alignment_and_images_included_in_r²SCAN_eV": 0.05, "reference_sites_in_r²SCAN": [{"neighbours": "4 Al at 1.89 to 1.90 Å", "Bader_charge_e": -2.4}]}, {"line": "N 1s", "atom": "N6", "which": "of the N at and around the defect, the one with the largest initial-state shift, which is on or near a site of its own, 2.6 Å from the nearest part of the defect", "neighbours_in_r²SCAN": "4 Al at 1.91 to 1.95 Å", "Bader_charge_in_r²SCAN_e": -2.36, "against": "the line of N in the perfect crystal", "shift_eV": {"r²SCAN": 0.36, "HSE06": 0.42, "PBEsol": 0.35}, "agreement_between_methods": "The three methods agree on the sign. They span 0.07 eV, or 19% of their mean size.", "parts_in_r²SCAN_eV": {"initial_state": 0.58, "screening": -0.22}, "alignment_and_images_included_in_r²SCAN_eV": 0.05, "reference_sites_in_r²SCAN": [{"neighbours": "4 Al at 1.89 to 1.90 Å", "Bader_charge_e": -2.4}]}, {"line": "Al 2p", "atom": "Al19", "which": "of the Al at and around the defect, the one with the largest initial-state shift, which is on or near a site of its own, 4.6 Å from the nearest part of the defect", "neighbours_in_r²SCAN": "4 N at 1.89 to 1.95 Å", "Bader_charge_in_r²SCAN_e": 2.4, "against": "the line of Al in the perfect crystal", "shift_eV": {"r²SCAN": 0.27, "HSE06": 0.3, "PBEsol": 0.26}, "agreement_between_methods": "The three methods agree on the sign. They span 0.04 eV, or 14% of their mean size.", "parts_in_r²SCAN_eV": {"initial_state": 0.32, "screening": -0.05}, "alignment_and_images_included_in_r²SCAN_eV": 0.05, "reference_sites_in_r²SCAN": [{"neighbours": "4 N at 1.89 to 1.90 Å", "Bader_charge_e": 2.4}]}], "structure_in_r²SCAN": {"shape": "One Tc lies 0.34 Å from a 4-fold site of Al, with 4 N at 1.99 to 2.21 Å.", "largest_force_eV_per_Å": 0.02, "triplet_above_the_closed_shell_at_this_structure_and_k_point_eV": 0.57, "nearest_and_most_shifted_atoms": {"columns": "atom, x, y and z (Å from the defect's middle), Bader charge (e), and initial-state shift (eV; Al 2p and N 1s) from its own site in the perfect crystal, or for one of the defect's own atoms from its reference", "rows": ["Tc1 0.000 0.000 0.000 +1.17 –", "N2 1.707 -0.988 -0.286 -2.08 +0.32", "N3 -1.708 -0.987 -0.287 -2.08 +0.32", "N4 0.000 1.975 -0.285 -2.08 +0.31", "N5 0.000 -0.001 2.208 -2.16 +0.07", "N6 0.000 -0.001 -2.643 -2.36 +0.58", "Al7 0.000 1.845 -2.161 +2.40 +0.01", "Al8 1.598 -0.924 -2.163 +2.40 +0.01", "Al9 -1.598 -0.924 -2.164 +2.40 +0.01", "Al10 -3.154 0.003 0.365 +2.40 -0.04", "Al11 3.154 0.002 0.365 +2.40 -0.04", "Al12 1.581 2.734 0.363 +2.40 -0.04", "Al13 -1.577 -2.737 0.363 +2.40 -0.04", "Al14 -1.581 2.735 0.363 +2.40 -0.04", "Al15 1.577 -2.738 0.364 +2.40 -0.04", "Al16 0.000 1.779 2.797 +2.40 -0.11", "Al17 -1.540 -0.890 2.799 +2.40 -0.11", "Al18 1.540 -0.891 2.799 +2.40 -0.11", "Al19 0.000 -0.001 -4.597 +2.40 +0.32"]}, "primitive_cell_Å": ["3.1071 0.0000 0.0000", "-1.5536 2.6908 0.0000", "0.0000 0.0000 4.9789"], "supercell_matrix": [[-4, 0, 0], [1, -2, 2], [2, 5, 0]], "nearest_image_Å": 12.4}, "run_times": ["r²SCAN relaxation in VASP, with core levels and a triplet's single point (160 atoms): 360 s on 16 vCPUs (AMD EPYC).", "r²SCAN relaxation of the perfect cell in VASP, with core levels (160 atoms): 205 s on 16 vCPUs (AMD EPYC).", "r²SCAN single point in VASP, and its Bader charges in critic2, 2 runs (160 atoms): 128 to 245 s each on 16 vCPUs (AMD EPYC).", "r²SCAN single points without a core hole and with each, in VASP, from a semilocal warm-up, 3 runs (160 atoms): 252 to 556 s each on 16 vCPUs (AMD EPYC).", "HSE06 single point without a core hole, in VASP, from a semilocal warm-up, 2 runs (160 atoms): 586 to 627 s each on 16 vCPUs (Intel Xeon).", "HSE06 single point with a core hole, in VASP, from a semilocal warm-up, 5 runs (160 atoms): 383 to 652 s each on 16 vCPUs (AMD EPYC).", "PBEsol single points without a core hole and with each, in VASP, from a semilocal warm-up, 3 runs (160 atoms): 89 to 303 s each on 16 vCPUs (Intel Xeon).", "PBEsol single point without a core hole, in VASP, from a semilocal warm-up (160 atoms): 59 s on 16 vCPUs (Intel Xeon)."]}